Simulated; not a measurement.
{"formula": "Hf2Ta2Ir", "space_group": "I4/mmm", "property": "plasma frequency and Fermi velocity", "method": {"name": "r²SCAN", "program": "The DFT code and BoltzTraP2 26.3.1", "known_error": "In our tests on 28 metals, its plasma frequencies missed the measured ones by 13% in the median and were mostly too high, most of all in the magnets Fe and FeSn, at 1.7 and 2.6 times the measured."}, "notes": ["BoltzTraP2 interpolated the bands from 218 irreducible k-points. The sums over the Fermi surface are at 300 K, without spin–orbit coupling. The plasma frequency is Drude's, unscreened. All electrons are taken to have one mean free path λ, which isn't calculated. Correlations that make electrons heavier are left out."], "structure": {"cell": {"a": 3.319, "c": 16.663}, "sites": [["Hf", "4e", 0, 0, 0.4037], ["Ta", "4e", 0, 0, 0.2044], ["Ir", "2a", 0, 0, 0]], "relaxed_in": "r²SCAN", "starting_structure": "a calculated one from the Alexandria database"}, "values": {"plasma_frequency_eV": 4.82, "rms_fermi_velocity_1e5_m_per_s": 4.27, "resistivity_times_mean_free_path_1e-16_ohm_m2": 9.41, "lowest_plasma_frequency_eV": 3.09, "highest_plasma_frequency_eV": 5.48, "resistivity_times_mean_free_path_along_best_axis_1e-16_ohm_m2": 7.35, "resistivity_times_mean_free_path_along_worst_axis_1e-16_ohm_m2": 21.3}, "ground_state": {"method": "r²SCAN", "program": "dft", "energy_above_hull_meV_per_atom": 81, "magnetic_order": "none"}, "notes_on_the_results": {"notes": ["The plasma frequency is 5.48 eV in the ab plane and 3.09 along c, with a root mean square of 4.82. On their own k-mesh, these sums have 0.89 states per eV and atom at the Fermi level.", "The resistivity times λ is 7.35 × 10⁻¹⁶ Ω m² in the ab plane and 21.3 along c, with a harmonic mean of 9.41."]}, "run_times": {"this_property": ["r²SCAN single point with band energies, 3 runs (5 atoms, 576 k-points): from 12 s (bands at 87 k-points) to 23 s (bands at 320 k-points) on 4 vCPUs (AMD EPYC), summing to 53 s.", "BoltzTraP2, band interpolation and Boltzmann transport, 2 runs (5 atoms, 6 bands): 5 s (87 irreducible k-points) and 5 s (218 irreducible k-points) on 4 vCPUs (AMD EPYC).", "Together these used 4.2 vCPU-minutes."]}}